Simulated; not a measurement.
{"what": "Modifying a surface, as before an etch: OH replaced by Cl, on hydroxylated monoclinic HfO₂(-111), with 2.3 terminal OH and 2.3 bridging OH per nm²", "coverage": "6 exchanges in the cell, which is 4.6 per nm², or 2 for each (1×1) cell of the unreconstructed face", "series": "The coverage changes, through 1, 2, 4 and 6 in the cell.", "method": "Plane-wave PAW DFT in our DFT code, with a smooth cutoff centred on 570 eV, a Γ-centred 2×2 mesh, a dipole correction, and Gaussian smearing of 0.02 eV, extrapolated to zero. Slabs and gases were relaxed in r²SCAN+rVV10. RPBE, rev-vdW-DF2 and HSE06 are single points on the r²SCAN+rVV10 structures and lattice, and of those only rev-vdW-DF2 has dispersion. The cell keeps the untreated lattice, so a modified layer can be strained. Energies have no zero-point, thermal or spin–orbit terms, and none is a barrier. Each slab's energy had a search for lower electronic states, spin-polarised ones included (a lighter one in HSE06). Each gas is the lowest of a few shapes, in each functional's own lowest spin, which needn't be the measured ground state.", "starting_surface": "Hf₃₆H₁₂O₇₈, over 131.0 Å². The slab was cut from the bulk crystal, with 3 trilayers, of which the lowest is held. Water was split on it, at places that were sought with the learned potential PET-MAD and ranked in r²SCAN+rVV10. Its back has the same ending, which is held too. A terminal OH can lean over to bridge two Hf at almost no change of energy, so an adsorbate can move it. On the like face of ZrO₂ every OH is bridging.", "search": "Basin hopping with short anneals, on the learned potentials PET-MAD-XS and PET-MAD-S (1.6), which have no spin, tried 10,554 structures, with the added atoms on the surface, in its bonds and beneath it. The lowest structures on like materials and with other added elements were also tried here, first on a learned potential. The surface's own atoms could move, but none was added or lost beyond the exchange, which fixes only the net composition. A structure didn't count if a molecule had come off (but for a hydride that hydrogen bonds hold), if two like added atoms had bonded, if one lay among the held atoms, or if it stood over 6 Å above the starting top. DFT calculated 16 of them and relaxed 1, with PET-MAD-S choosing the optimiser's steps. The lowest in this cell needn't be the real surface's form, nor one that it can reach.", "known_errors": "This surface's values haven't been checked against measurements. On elemental metals, r²SCAN+rVV10 overbound 14 measured adatoms by a mean 12% of their bonds (0.41 eV), and RPBE erred by 5%. Against nine measured enthalpies of reactions among main-group gases, the bare electronic energies were off by a mean 2% (0.16 eV) in r²SCAN+rVV10, 8% in RPBE, 5% in rev-vdW-DF2 and 2% in HSE06. Against four of tungsten's fluorides, which also lack spin–orbit coupling, r²SCAN+rVV10 overbound by a mean 7% (0.9 eV). Removal energies haven't been checked against measurements, and aren't etch rates. They can jump by several eV between coverages, with how well the hole heals. Of about 1,600 whose remaining atoms another calculation also reached, a fifth were over 10% lower with the rest in its lowest known form. RPBE's removal energies can be far below the others'. In one test each on Si, TiN and HfO₂, relaxing the slabs in RPBE at its own volume raised them by 1, 5 and 19% (up to 0.65 eV), which closed under a fifth of that difference. A second search, twice as hard and from another seed, ended over 0.05 eV a cell above or below the first in 3 of 78 plain overlayers, and in 33 of 76 rebuilt layers. Those 33 differed by a median 3% of the mean reaction energy (0.04 eV), and four by over 10%. On the same structures and one k-point, VASP differed from our DFT code by a mean 0.7% in both 173 reaction energies (0.01 eV) and 100 removal energies (0.03 eV).", "lowest_structure_in_r²SCAN+rVV10": "The added atoms lie on the surface, and break none of its back bonds.", "reaction_energies_eV (negative is downhill)": [{"reaction": "OH(surface) + HCl(g) → Cl(surface) + H₂O(g)", "mean_from_the_starting_surface": {"r²SCAN+rVV10": -0.29, "RPBE": -0.16, "rev-vdW-DF2": -0.24, "HSE06": -0.26}, "methods_on_its_sign": "they agree", "mean_from_4_to_6_in_the_cell": {"r²SCAN+rVV10": -0.04, "RPBE": 0.06, "rev-vdW-DF2": -0.02, "HSE06": -0.02}}, {"reaction": "OH(surface) + 1/2 Cl₂(g) → Cl(surface) + 1/2 O₂(g) + 1/2 H₂(g)", "mean_from_the_starting_surface": {"r²SCAN+rVV10": 1.23, "RPBE": 1.3, "rev-vdW-DF2": 1.32, "HSE06": 1.38}, "methods_on_its_sign": "they agree"}], "taking_off_an_atom": {"about": "The energy to take one atom of the surface into the gas, alone or with ligands from within 5 Å. PET-MAD-S ranked up to 12 unlike atoms that have enough within that reach, mostly with only their own and the nearest others, and DFT relaxed what the easiest of those left behind. That had no further search, so each value is an upper bound on its reaction's energy in this cell. A lone atom was taken from a modified site. Bonds and moves are net changes, since a like atom can drop into the hole. Only these products were tried.", "from_this_surface": [{"leaves_as": "HfCl₄(g)", "its_unpaired_electrons_in_r²SCAN+rVV10": 0, "energy_eV": {"r²SCAN+rVV10": 8.06, "RPBE": 3.53, "rev-vdW-DF2": 6.91, "HSE06": 6.27}, "methods_on_the_sign": "they agree", "bonds_cut": {"Hf–O": 6, "Hf–Cl": 8}, "its_ligands": "It had none of its 4 ligands, and took 4 from other atoms.", "atoms_tried": 1, "largest_move_of_the_rest_Å": 1.31}]}, "the_modified_layer": {"about": "All in r²SCAN+rVV10, as means over each group. For the surface's own atoms, two numbers are the values before and after the modification. Bonds are judged by distance. A back bond joins two of the starting surface's atoms, other than H and terminal groups, and counts as broken once it's 25% longer or another atom has gone into it. ICOHP (more negative for a stronger covalent bond, and not a bond energy) and the bond order ICOBI come from our DFT code's own, still provisional projection, and compare only between bonds of the same elements. Bader's charges are left out where their basins are in doubt. Löwdin's depend on the projection, and show only trends.", "added_atoms": [{"atoms": "6 Cl, bonded to 2 Hf", "height_over_those_Å": 1.93, "Bader_charge_e": -0.69, "Löwdin_charge_e": -0.31, "Cl–Hf": {"length_Å": 2.642, "range_Å": [2.53, 2.85], "ICOHP_eV": -3.1, "ICOBI": 0.47}}], "lowest_and_highest_added_atom_over_the_starting_top_Å": [-0.6, -0.36], "mean_distance_to_the_nearest_like_added_atom_Å": {"Cl": 3.52}, "the_surface's_atoms": [{"atoms": "6 Hf, bonded to 1 Cl of the added atoms", "rise_Å": -0.08, "Bader_charge_e": [2.72, 2.69], "change_of_Löwdin_charge_e": -0.06, "back_bonds_an_atom": {"before": 6.5, "kept": 6.0, "lost_in_the_exchange": 0.5}, "kept_back_bonds": {"to": "O", "length_Å": [2.165, 2.139], "ICOHP_eV": [-4.22, -4.4], "ICOBI": [0.505, 0.531]}}, {"atoms": "3 Hf, bonded to 2 Cl of the added atoms", "rise_Å": 0.13, "Bader_charge_e": [2.72, 2.69], "change_of_Löwdin_charge_e": -0.1, "back_bonds_an_atom": {"before": 6.0, "kept": 5.0, "lost_in_the_exchange": 1.0}, "kept_back_bonds": {"to": "O", "length_Å": [2.111, 2.124], "ICOHP_eV": [-4.91, -4.65], "ICOBI": [0.606, 0.579]}}], "broken_back_bonds_in_the_cell": 0}, "levels_eV": {"about": "The edges are the highest filled and lowest empty levels on the mesh, from the vacuum over the top face. The whole slab's are often states of its untreated back. They are a thin slab's, which may be surface states, and aren't the bulk's ionisation energy or electron affinity.", "edges": {"r²SCAN+rVV10": {"before": {"whole_slab": [-7.01, -2.14]}, "after": {"whole_slab": [-7.57, -3.18]}}, "HSE06": {"before": {"whole_slab": [-7.74, -1.76]}, "after": {"whole_slab": [-8.21, -2.78]}}}, "rise_of_the_vacuum_level_over_the_held_atoms'_potential": {"r²SCAN+rVV10": 1.06, "RPBE": 1.05, "rev-vdW-DF2": 1.0, "HSE06": 1.05}}, "other_structures": {"others_that_r²SCAN+rVV10_relaxed_to_within_0.01_to_0.2_eV_a_cell": 0}, "structure": {"about": "Relaxed in r²SCAN+rVV10, in Cartesian Å, and without its 81 deepest atoms.", "cell": [[11.87, 0.0, 0.0], [-4.945, 11.033, 0.0], [0.0, 0.0, 31.0]], "added": ["Cl 8.33 3.11 12.92", "Cl 2.73 6.78 12.92", "Cl -2.88 10.46 12.92", "Cl 6.70 6.21 12.68", "Cl 1.09 9.89 12.68", "Cl 0.43 2.53 12.68"], "others": ["O -2.30 5.41 11.47", "O 3.97 9.08 11.47", "O 3.31 1.73 11.47", "Hf -1.33 3.54 11.17", "Hf -0.67 10.89 11.17", "Hf 4.93 7.21 11.17", "O 4.10 5.18 11.16", "O 9.71 1.50 11.16", "O -1.50 8.86 11.16", "O 5.74 1.43 11.13", "O 0.14 5.11 11.13", "O 6.40 8.79 11.13", "Hf 4.54 3.23 10.77", "Hf 5.20 10.59 10.77", "Hf -1.06 6.91 10.77", "Hf 7.65 2.00 10.71", "Hf 2.05 5.67 10.71", "Hf -3.56 9.35 10.71", "O 6.51 3.81 10.60", "O 0.24 0.13 10.60", "O 0.90 7.49 10.60", "Hf 7.78 5.39 10.45", "Hf 1.52 1.71 10.45", "Hf 2.18 9.06 10.45", "O 2.40 3.68 10.06", "O -3.21 7.36 10.06", "O 8.00 0.00 10.06", "O 8.89 3.59 9.86", "O -2.32 10.95 9.86", "O 3.29 7.27 9.86", "O 6.05 6.43 9.65", "O 0.44 10.11 9.65", "O -0.22 2.75 9.65"]}, "run_times": ["r²SCAN+rVV10 relaxation of the starting surface in our DFT code, with other functionals' single points (126 atoms): 916 s on 16 vCPUs (AMD EPYC).", "r²SCAN+rVV10 relaxations of a gas in our DFT code, with other functionals' single points, 6 runs (2 to 5 atoms): 29 to 800 s each on 8 vCPUs (AMD EPYC).", "r²SCAN+rVV10 relaxations with the treatment undone, in our DFT code (126 atoms): 364 s on 16 vCPUs (AMD EPYC).", "HSE06 single points in our DFT code, from r²SCAN+rVV10's states (126 atoms): 82 s on one H100.", "basin hopping on the learned potentials PET-MAD-XS and PET-MAD-S (1.6), 2 runs (120 atoms): 1,600 to 1,613 s each on 16 vCPUs (AMD EPYC).", "r²SCAN+rVV10 relaxations of a coverage's candidates in our DFT code, with other functionals' single points (120 atoms): 1,776 s on 16 vCPUs (AMD EPYC).", "relaxations with a learned potential, and not DFT, 2 runs (120 atoms): 1 s each on one shared H100.", "r²SCAN+rVV10 relaxations of the surfaces that products leave behind, in our DFT code, with other functionals' single points (115 atoms): 729 s on 16 vCPUs (AMD EPYC).", "HSE06 single points in our DFT code, from r²SCAN+rVV10's states (120 atoms): 121 s on one H200."]}